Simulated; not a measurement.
{"formula": "RbAg2OsBr8", "space_group": "P-1", "property": "altermagnetism and spin splitting", "method": {"name": "r²SCAN+rVV10", "program": "dft", "known_error": "Its classing of a given order agreed with a second analysis for all 137 antiferromagnets in our tests, so it is as sure as the calculated order and structure."}, "notes": ["These values belong to the calculated collinear order, which may well not be the real one, and another order would have others.", "The values leave out spin–orbit coupling.", "The remaining notes are on the crystal's structure and ground state.", "Without a U, r²SCAN+rVV10 can turn an insulating oxide or halide with moments into a metal.", "The magnetic orders were compared without spin–orbit coupling, which is strong on Os, and can change which is lowest.", "r²SCAN+rVV10 can give a metal moments that are too large, or that the real one lacks, and can choose the wrong order."], "caution": "The crystal's structure or ground state is in some doubt; see the notes after the results.", "values": {"is_altermagnet": false, "largest_spin_moment_within_a_sphere_μB": 1.34}, "structure": {"cell": {"a": 6.653, "b": 6.626, "c": 8.204, "alpha": 75.41, "beta": 85.27, "gamma": 86.97}, "sites": [["Rb", "1a", 0, 0, 0], ["Ag", "2i", 0.478, 0.4932, 0.7716], ["Os", "1g", 0, 0.5, 0.5], ["Br", "2i", 0.0221, 0.5452, 0.7901], ["Br", "2i", 0.1792, 0.826, 0.3877], ["Br", "2i", 0.3254, 0.295, 0.5285], ["Br", "2i", 0.4928, 0.211, 0.0649]], "relaxed_in": "r²SCAN+rVV10", "starting_structure": "a calculated one from the Alexandria database"}, "ground_state": {"method": "r²SCAN+rVV10", "program": "dft", "energy_above_hull_meV_per_atom": 42, "magnetic_order": "antiferromagnetic"}, "notes_on_the_results": {"notes": ["In the calculated order, spins are opposed in all of the Os–Os pairs at 6.63 Å and in all at 6.65 Å. The real crystal's pattern can be another.", "It isn't an altermagnet, since a translation takes one spin's atoms to the other's, which makes the two spins' bands the same at every k-point. None of the orders that were searched is one.", "The remaining notes are on the crystal's structure and ground state.", "The crystal's relaxation moved far from the starting structure.", "Spin–orbit coupling takes the ground state's density of states at the Fermi level from 0.33 to 0.40 per eV per atom."]}}